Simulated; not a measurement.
{"formula": "Pr3RuI3", "space_group": "P2_1/m", "property": "surface energy and work function", "of": {"face": "(1 0 -1)", "termination": "2 I, with 2 Pr at 2.39 Å beneath it as cut"}, "method": {"name": "r²SCAN+rVV10 on a slab", "program": "our DFT code", "known_error": "In our r²SCAN tests, work functions were 0.2 eV too low on average and up to 0.7 (37 faces of 16 crystals), and five elements' mean surface energies within 21% of measurement; compounds' are untested."}, "notes": ["The surface stress is rough: in our test on one face of a metal, it went from 0.8 to 1.9 N/m with the mesh and the thickness.", "The cut isn't flat, but goes round some atoms.", "The cut breaks 9.3 Pr–I (3.45 to 3.52 Å) bonds per nm², for the two new faces together.", "The slab is bare and stoichiometric. A learned potential (PET-OMat) chose its cut and starting positions, from which r²SCAN+rVV10 relaxed it, with its middle held. A reconstruction may have been missed, and no other thickness was tried.", "The values leave out spin–orbit coupling.", "The remaining notes are on the crystal's structure and ground state.", "Pr is calculated as trivalent, with its 4f electrons held in the core, so their moment and levels are left out. Its PAW file is pslibrary's, regenerated with an added f projector that was set by agreement with VASP.", "The ground state's values with spin–orbit coupling are our DFT code's without it, plus the changes that VASP finds in r²SCAN, since our DFT code can't add it with our PAW files that hold 4f electrons in the core."], "caution": "Some of these results are doubtful; see the notes after them.", "structure": {"cell": {"a": 9.205, "b": 4.301, "c": 12.471, "beta": 93.37}, "sites": [["Pr", "2e", 0.1011, 0.25, 0.3883], ["Pr", "2e", 0.1158, 0.25, 0.8336], ["Pr", "2e", 0.6904, 0.25, 0.3816], ["Ru", "2e", 0.1066, 0.25, 0.6195], ["I", "2e", 0.1412, 0.25, 0.1162], ["I", "2e", 0.6032, 0.25, 0.6375], ["I", "2e", 0.6268, 0.25, 0.1206]], "relaxed_in": "r²SCAN+rVV10", "starting_structure": "a calculated one from the Materials Project", "slab": {"atoms": 28, "thickness_A": 15.2, "surface_cell": {"a": 4.3, "b": 15.06, "gamma": 90.0}}}, "values": {"surface_energy_J_per_m2": 0.33, "work_function_eV": 3.81, "tensile_surface_stress_averaged_over_directions_N_per_m": 0.0, "outer_atoms_move_out_from_slab_middle_A": {"I": -0.07}}, "ground_state": {"method": "r²SCAN+rVV10", "program": "our DFT code", "energy_above_hull_meV_per_atom": 0, "magnetic_order_without_4f_moments": "none"}, "notes_on_the_results": {"notes": ["The atoms of so soft a crystal can stay where the learned potential left them, with forces under the limit, so the outer atoms' moves are unsure.", "The remaining notes are on the crystal's structure and ground state.", "The ground state's bands, in r²SCAN+rVV10, touch or overlap only slightly, and that functional can close a real gap."]}, "run_times": {"this_property": ["The learned potential PET-OMat, first guess at the structure, which DFT may not use (14 atoms): 11 s on 4 vCPUs (AMD EPYC).", "The learned potential PET-OMat, screening and relaxations of candidate slabs, 3 runs (at most 112 atoms): from 61 s (1 face) to 5.8 min (14 faces) on 16 vCPUs (AMD EPYC), summing to 8.4 min.", "Our DFT code, r²SCAN+rVV10 relaxation in a fixed cell, 3 runs (cell with vacuum): from 22 s (14 atoms, 36 k-points, 5 steps) to 71 s (28 atoms, 27 k-points, 5 steps) on 16 vCPUs (AMD EPYC), summing to 2.7 min.", "Our DFT code, r²SCAN+rVV10 single point, 6 runs: from 22 s (14 atoms, 78 k-points, cell with vacuum) to 60 s (28 atoms, 52 k-points, cell with vacuum) on 16 vCPUs (AMD EPYC), summing to 4.2 min.", "Our DFT code, r²SCAN+rVV10 single point with band energies (14 atoms, 78 k-points, bands at 21 k-points, cell with vacuum): 38 s on 16 vCPUs (AMD EPYC).", "Together these used 4.2 vCPU-hours.", "These runs were for 3 cuts of its faces together."]}}